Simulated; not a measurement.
{"formula": "Cs2HgSnI4", "space_group": "C2/m", "property": "electric field gradients and quadrupole couplings", "method": {"name": "r²SCAN+rVV10", "program": "dft", "known_error": "These runs use's own PAW data, which differ from the ground state's."}, "notes": ["The gradients are for atoms at rest. Vzz is the tensor's principal value of largest size. A coupling is the size of eQVzz/h, for the isotope's tabulated quadrupole moment Q (Stone, IAEA, INDC(NDS)-0833, 2021). A site's number counts its element's sites in the structure's order.", "Spin–orbit coupling is left out, which can move the gradients at and beside Hg, Sn and I. In our tests it moved some heavy elements' by next to nothing, and Bi's in Bi₂Se₃ by over half.", "We haven't compared a gradient at Hg with measurement, so the known error doesn't cover it.", "The remaining notes are on the crystal's structure and ground state.", "The gap of a halide in r²SCAN+rVV10 is typically 25 to 35% too narrow, by our tests.", "With spin–orbit coupling a gap in r²SCAN+rVV10 is usually too narrow, so it needn't be nearer the real one than the gap without."], "caution": "Some of these results are doubtful; see the notes after them.", "values": {"sites": {"Cs": {"Vzz_1e21_V_per_m2": 2.59, "asymmetry": 0.63, "isotope": "133Cs", "quadrupole_coupling_size_MHz": 0.215, "highest_NQR_line_MHz": 0.044}, "Hg": {"Vzz_1e21_V_per_m2": 9.84, "asymmetry": 0.89, "Vzz_axis": "at 41° to its shortest bond (to Cs)", "isotope": "201Hg", "quadrupole_coupling_size_MHz": 92.1, "highest_NQR_line_MHz": 51.8}, "Sn": {"Vzz_1e21_V_per_m2": -4.69, "asymmetry": 0.56}, "I1": {"Vzz_1e21_V_per_m2": -20.7, "asymmetry": 0.79, "isotope": "127I", "quadrupole_coupling_size_MHz": 345, "highest_NQR_line_MHz": 94.5}, "I2": {"Vzz_1e21_V_per_m2": 20.6, "asymmetry": 0.53, "isotope": "127I", "quadrupole_coupling_size_MHz": 343, "highest_NQR_line_MHz": 98.2}}}, "structure": {"cell": {"a": 14.446, "b": 4.969, "c": 10.336, "beta": 107.87}, "sites": [["Cs", "4i", 0.3126, 0, 0.7987], ["Hg", "2a", 0, 0, 0], ["Sn", "2d", 0, 0.5, 0.5], ["I", "4i", 0.1256, 0, 0.443], ["I", "4i", 0.3837, 0, 0.1868]], "relaxed_in": "r²SCAN+rVV10", "starting_structure": "a calculated one from the Alexandria database"}, "ground_state": {"method": "r²SCAN+rVV10", "program": "dft", "energy_above_hull_meV_per_atom": 80, "magnetic_order": "none"}, "notes_on_the_results": {"notes": ["Where the asymmetry is near 1, Vzz's sign and axis say little."]}, "run_times": {"this_property": ["r²SCAN+rVV10 single point with electric field gradients (8 atoms, 120 k-points): 42 s on 4 vCPUs (Intel Xeon)."]}}